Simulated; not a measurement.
{"step": "ScCl* → Sc* + Cl*", "covered_by": "N*, 14 in the cell, or 12.1 a nm²", "face": "Al₃Sc(111)", "about": "Part of a network of reactions for the thermal atomic layer deposition of Al3Sc on itself. The slab was cut from the crystal at rev-vdW-DF2's lattice (a = 4.094 Å), and is 7.3 Å thick, with its lowest 50% of atoms held and Al and Sc outermost. In rev-vdW-DF2 it had the lowest surface energy of 9 endings of 5 low-index faces that aren't polar, each in its smallest cell, at chemical potentials midway between those of the film's equilibria with its two neighbouring solids. In rev-vdW-DF2's tests of this slab with Cl, CO and an adatom, a finer k-mesh than the energies' moved an energy of adsorption by up to 0.03 eV (2.3%), a wider cell (where the site was the same) by 0.04 eV (2.8%), and more held layers by 0.11 eV (7.6%), where the percentages are of those energies' mean size.", "method": "Plane-wave PAW DFT in our DFT code. rev-vdW-DF2 made the structures and vibrations, from starts that learned potentials proposed, and r²SCAN+rVV10, optB88-vdW and RPBE are single points on those structures. optB88-vdW is close kin to rev-vdW-DF2, so their agreement shows little. RPBE has no dispersion, so it binds large fragments too weakly, to the slab and to each other. A star marks what is adsorbed. Energies are electronic, with no zero-point energy unless they say so. PET-MAD ran with D3 dispersion. The slab is Al48Sc16, with its lowest 32 atoms held, in a cell of 1.16 nm² by 25 Å, with a dipole correction. Its k-mesh is 2×2 shifted for structures and 3×3 shifted for energies, which are extrapolated from a Gaussian smearing of 0.2 eV. Each energy had a search for lower electronic states. rev-vdW-DF2's also tested for a magnet, and the other methods have spin only where it found one. In a bond or a structure the slab's atoms are marked (s) and the layer's (l), and z is from the slab's highest atom under the layer alone. Atoms count as bonded within 1.22 times the sum of their covalent radii plus 0.1 Å, and hollows of different stacking aren't told apart. Wavenumbers are with the slab held still, so by the reduced mass the stretch of a bond to one of its atoms is too low, by up to about half where that atom is much the lighter. The layer is held still too, so the stretch of a heavy atom's bond to one of its light atoms can be several times too low. The layer's copies are spectators, and whatever the equation names is added to them. Every structure has that same count, which stay whole on the slab but are arranged anew, and its energy is taken against the layer alone, as its own search arranged it, which needn't be the lowest way. What is added can squeeze the spectators into the rest of a small cell, which can cost more than on a wide face at this coverage. Only a metal atom that is added, bare or in a complex, may bond to spectators, and not if one of its ligands is their like. Any other bond to one counts as another species, and so as another step. Whether such a layer would form, or last at a process's temperature, isn't tested here. Each reactant and product is at its lowest found, in a cell of its own with the whole layer.", "the_layer_alone_in_rev-vdW-DF2": {"copies_by_their_bonds": {"N to 2 Al and 1 Sc": 7, "N to 3 Al and 1 Sc": 4, "N to 3 Al and 2 Sc": 2, "N to 3 Al": 1}, "copies_under_a_slab_atom": 6, "it_rebuilds_the_face": "It moves atoms of the slab by up to about 1.8 Å."}, "search": "The learned potential PET-MAD began 18 scans and 40 guesses with the bonds half made, tried tops in 64 further arrangements of the spectators, and refined the lowest. DFT tried 3 of its lowest paths, and a lower one may exist. Moves between sites, of the spectators too, are taken to be faster than the step.", "known_errors": ["Against 15 barriers of small molecules on Ru, Rh, Ir and NiAl, derived from measurements (three are those of functionals that match molecular beams, one of them RPBE), the mean absolute error was 0.41 eV (46% of the mean size) in rev-vdW-DF2, 0.50 (55%) in r²SCAN+rVV10, 0.35 (39%) in optB88-vdW and 0.16 (18%) in RPBE. On average rev-vdW-DF2 put the 7 from the gas 0.56 eV (77%) too low, the 5 splittings on the surface 0.29 eV (31%) too low and the 3 recombinations 0.28 eV (22%) too high. In rev-vdW-DF2, 29 differences between them of over 0.2 eV (0.87 on average) were 58% off, and 86% had the right sign. So rev-vdW-DF2 missed our pass mark (0.2 eV and 25%, with differences under 50% off and 85% right in sign). RPBE met it. Trends between faces are barely tested. No measured case had a halogen, a precursor or a large ligand, or was on Mo or a silicide.", "In all 26 whole reactions that were checked against tabulated enthalpies (of metal halides, carbonyls and RuO₄), all four methods put the way from the gaseous precursor to the film too far uphill, by a mean 1.6 to 1.9 eV a molecule (47% to 57% of the mean size). Their spread doesn't show this error, and how it's shared among the steps is unknown.", "That check is of clean faces. Among spectators only two values were checked, water's binding among O on Ru and CO's barrier to burning among O on Rh (with 0.44 of a layer, against the measured 0.5), and the mean absolute error was 0.18 eV (20% of the mean size) in rev-vdW-DF2, 0.33 (37%) in r²SCAN+rVV10, 0.18 (21%) in optB88-vdW and 0.27 (30%) in RPBE. These are too few for a pass.", "A lower arrangement may exist. A fragment that is no step's reactant has seldom had such a start.", "Of 161 random states and tops on covered faces, a search twice as long from another seed found one lower by over 0.1 eV for 29 (18%), by 1.12 eV at most, and only a higher one for 25. It found one for 1 of the 2 that had none.", "In 14 random cases with no spin in the narrower cells, VASP's r²SCAN+rVV10 gave the saddles' heights over their two ends within 0.008 eV of this program's on average (1.0% of their mean size), and 0.04 eV at worst."], "outcome": "The top is a saddle that was converged on DFT's forces, with a negative curvature along its mode. DFT relaxations from its two sides gave the structures before and after it. Those could stop at 0.05 eV/Å, so either may be a shelf and no true minimum.", "top_above_the_reactants_eV": {"covered": {"r²SCAN+rVV10": 1.37, "optB88-vdW": 1.38, "RPBE": 1.7}, "clean": {"rev-vdW-DF2": 0.98, "r²SCAN+rVV10": 1.1, "optB88-vdW": 1.01, "RPBE": 1.06}}, "top_above_the_products_eV": {"covered": {"r²SCAN+rVV10": 0.79, "optB88-vdW": 0.88, "RPBE": 1.1}, "clean": {"rev-vdW-DF2": 0.0, "r²SCAN+rVV10": 0.02, "optB88-vdW": 0.0, "RPBE": -0.01}}, "reaction_energy_eV": {"covered": {"rev-vdW-DF2": 0.49, "r²SCAN+rVV10": 0.58, "optB88-vdW": 0.5, "RPBE": 0.61, "range": "0.12 eV, 22% of their mean size (0.09 eV without RPBE)", "signs": "agree"}, "clean": {"rev-vdW-DF2": 0.99, "r²SCAN+rVV10": 1.09, "optB88-vdW": 1.01, "RPBE": 1.07}}, "rise_of_the_top_from_the_clean_face_eV": {"rev-vdW-DF2": -2.38, "r²SCAN+rVV10": -2.66, "optB88-vdW": -2.33, "RPBE": -2.25, "range": "0.41 eV, 17% of their mean size (0.33 eV without RPBE)", "signs": "agree"}, "rates": {"about": "By transition-state theory, at kT/h over the highest in free energy of the top and the two sides, with no tunnelling, diffusion or count of equivalent paths. Where two fragments meet, a constant is per site, and is to be multiplied by both coverages. The adsorbate's atoms vibrate harmonically on a rigid slab, with imaginary modes and those under 50 cm⁻¹ raised to that, which understates the entropy of what is loosely bound. They leave out the layer's own vibrations and the entropy of its arrangements.", "°C": [200, 300, 400], "forward": {"rev-vdW-DF2_zero_point_change_to_the_top_eV": -0.01, "rev-vdW-DF2_prefactor_over_the_top_at_300_°C_per_s": "3.5e+12", "log10_rate_constant_per_s": {"rev-vdW-DF2": [-1.3, 1.1, 2.8], "r²SCAN+rVV10": [-2.0, 0.6, 2.4], "optB88-vdW": [-2.0, 0.5, 2.3], "RPBE": [-5.5, -2.4, -0.1], "range": [4.2, 3.5, 2.9], "range_without_RPBE": [0.7, 0.6, 0.5]}}, "backward": {"rev-vdW-DF2_zero_point_change_to_the_top_eV": -0.01, "rev-vdW-DF2_prefactor_over_the_top_at_300_°C_per_s": "4.8e+12", "log10_rate_constant_per_s": {"rev-vdW-DF2": [4.1, 5.6, 6.6], "r²SCAN+rVV10": [4.4, 5.8, 6.9], "optB88-vdW": [3.5, 5.1, 6.2], "RPBE": [1.1, 3.1, 4.6], "range": [3.3, 2.7, 2.3], "range_without_RPBE": [0.9, 0.7, 0.7]}}}, "in_rev-vdW-DF2": {"apart": {"ScCl*": "Sc to 3 Al and 1 Sc; Cl to 1 Al; Sc to a spectator's N (×3)", "Sc*": "Sc to 3 Al and 1 Sc; Sc to a spectator's N (×3)", "Cl*": "Cl to 2 Al"}, "along_the_path": {"before": {"eV_against_the_top_on_the_structures_mesh": -0.5, "parting_Sc1–Cl2_Å": 2.62, "bonded": "Sc to 3 Al and 1 Sc; Cl to 1 Sc; Sc to a spectator's N (×3)"}, "top": {"eV_against_the_top_on_the_structures_mesh": 0.0, "parting_Sc1–Cl2_Å": 4.09, "bonded": "Sc to 3 Al and 1 Sc; Cl to 1 Sc; Sc to a spectator's N (×3)"}, "after": {"eV_against_the_top_on_the_structures_mesh": -0.27, "parting_Sc1–Cl2_Å": 4.93, "bonded": "Sc to 3 Al and 1 Sc; Cl to 1 Al and 1 Sc; Sc to a spectator's N (×3)"}}, "at_the_top": {"bonds_to_the_slab_Å": {"Sc1–Al(s)": [2.74, 2.78, 3.34], "Sc1–Sc(s)": [3.04], "Cl2–Sc(s)": [2.42]}, "bader_charge_e": "not given, as its basins were doubtful", "work_function_eV": {"the_layer_alone": 4.31, "with_it": 3.64}, "wavenumbers_cm-1": "53i 72 238 249 280 360", "to_the_nearest_spectators_Å": ["Sc1–N(l) 2.00", "Sc1–N(l) 2.01", "Sc1–N(l) 2.11"], "structure_Å": "Sc1 0.00 0.00 0.25; Cl2 0.97 3.94 0.80; Sc(s) -2.16 -1.26 -1.48; Al(s) 0.77 -1.36 -2.00; Al(s) -0.96 1.32 -2.00; Al(s) 2.43 1.27 -1.65; Sc(s) 0.52 3.81 -1.58; N(l) -1.80 0.55 -0.41; N(l) -0.29 -1.83 -0.52; N(l) 0.73 0.54 -1.65"}}, "notes_on_the_results": {"doubts": ["ScCl*, with the layer, moves an atom of the slab by about 2.01 Å, so it doesn't simply lie on the face as that was cut.", "Sc*, with the layer, moves an atom of the slab by about 1.9 Å, so it doesn't simply lie on the face as that was cut.", "Cl*, with the layer, moves an atom of the slab by about 1.59 Å, so it doesn't simply lie on the face as that was cut.", "The top, with the layer, moves an atom of the slab by about 1.71 Å, so it doesn't simply lie on the face as that was cut."]}, "run_times": ["a search for a fragment's layers with the learned potential PET-MAD (84 atoms): 2,096 s on 16 vCPUs (AMD EPYC).", "anneals by molecular dynamics, and relaxations with a learned potential, and not DFT (78 atoms): 78 s on one shared H100.", "relaxations with a learned potential, and not DFT (78 atoms): 1 s on one shared H100.", "rev-vdW-DF2 relaxation of a slab in our DFT code, 5 runs (78 atoms): 49 to 89 s each on 16 vCPUs (AMD EPYC).", "rev-vdW-DF2 single point on a slab in our DFT code, with a search for lower electronic states, 4 runs (78 to 80 atoms): 13 to 222 s each on 16 vCPUs (AMD EPYC, Intel Xeon).", "a search for a fragment's poses with the learned potential PET-MAD (66 atoms): 117 s on 16 vCPUs (AMD EPYC).", "a search for a step's saddles with the learned potential PET-MAD, 2 runs (66 to 80 atoms): 393 to 664 s each on 16 vCPUs (AMD EPYC).", "a search for a fragment's poses among spectators with the learned potential PET-MAD (80 atoms): 442 s on 16 vCPUs (AMD EPYC).", "rev-vdW-DF2 search for a saddle and its ends in our DFT code, with the learned potential PET-MAD choosing the steps (80 atoms): 951 s on 16 vCPUs (Intel Xeon).", "r²SCAN+rVV10 single point on a slab in our DFT code, with a search for lower electronic states, 2 runs (78 to 80 atoms): 86 to 238 s each on 16 vCPUs (AMD EPYC, Intel Xeon).", "optB88-vdW single point on a slab in our DFT code, with a search for lower electronic states, 2 runs (78 to 80 atoms): 41 to 77 s each on 16 vCPUs (Intel Xeon).", "RPBE single point on a slab in our DFT code, with a search for lower electronic states, 2 runs (78 to 80 atoms): 22 to 37 s each on 16 vCPUs (AMD EPYC, Intel Xeon).", "rev-vdW-DF2 force constants of an adsorbate by finite differences in our DFT code (80 atoms): 398 s on 16 vCPUs (Intel Xeon)."]}